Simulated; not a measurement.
{"formula": "Sr2Ni3PtSn4", "space_group": "P-4m2", "property": "relaxed structure and formation energy", "method": {"name": "r²SCAN", "program": "dft", "known_error": "On alloys and other crystals with few anions or none in our tests, it missed measured formation enthalpies by 0.05 eV per atom and volumes by 1.5% on average. Its competing phases and elements may have used any of our builds. Put on one zero, their energies agreed within 0.13 meV per atom in nine of ten, but about one magnetic run in fifty ended in another state."}, "notes": ["A learned potential took the relaxation's first steps, and DFT finished it. No distortion of lower symmetry was looked for, except any that an order of spins or orbitals brings, so the crystal may be unstable against one.", "The values with spin–orbit coupling rest on a further run, with no atom moved. All the others leave it out.", "The hull is built from a list of measured and predicted phases of these elements, in the same method. Most of those were relaxed by a learned potential and then loosely by DFT, which in a few left the potential's cell as it was.", "In our tests the cohesive energies of 22 transition metals missed by 0.4 eV per atom on average, and a compound carries its elements' errors in proportion.", "The states at the Fermi level are averaged over about 0.1 eV.", "A label such as Ni1 counts that element's sites, in the structure's order.", "Our list of phases has no other structure of this formula, so none was compared.", "r²SCAN puts grey tin, the reference for Sn, about 0.1 eV per atom too far below white tin, the metal (against the real difference in Mehl et al., arXiv:2010.07168). So a metal's formation energy can be about 0.1 eV too high for each Sn atom, as our fit to measured intermetallics also finds, with a wide scatter. That changes its energy above the hull only where elemental Sn is a competing phase."], "structure": {"cell": {"a": 4.516, "c": 10.445}, "sites": [["Sr", "2g", 0, 0.5, 0.2455], ["Ni", "1a", 0, 0, 0], ["Ni", "2g", 0, 0.5, 0.6235], ["Pt", "1b", 0.5, 0.5, 0], ["Sn", "1c", 0.5, 0.5, 0.5], ["Sn", "1d", 0, 0, 0.5], ["Sn", "2g", 0, 0.5, 0.8701]], "relaxed_in": "r²SCAN", "before_relaxation": {"source": "a calculated one from the Alexandria database", "space_group": "P-4m2", "cell": {"a": 4.535, "c": 10.643}, "sites": [["Sr", "2g", 0, 0.5, 0.2464], ["Ni", "1a", 0, 0, 0], ["Ni", "2g", 0, 0.5, 0.6264], ["Pt", "1b", 0.5, 0.5, 0], ["Sn", "1c", 0.5, 0.5, 0.5], ["Sn", "1d", 0, 0, 0.5], ["Sn", "2g", 0, 0.5, 0.8695]]}}, "values": {"formation_energy_eV_per_atom": -0.505, "energy_above_hull_meV_per_atom": 42, "cohesive_energy_eV_per_atom": 4.13, "band_gap_eV": 0.0, "states_at_fermi_level_per_eV_per_atom": 0.52, "unenhanced_sommerfeld_coefficient_mJ_per_K2_per_mol_of_atoms": 1.21, "density_g_per_cm3": 7.96, "volume_Å3_per_atom": 21.31, "magnetic_order": "none", "formation_energy_with_spin_orbit_eV_per_atom": -0.497, "band_gap_with_spin_orbit_eV": 0.0, "states_at_fermi_level_with_spin_orbit_per_eV_per_atom": 0.52, "dimensions_of_bonding": 3, "is_polar": false, "nearest_neighbours_Å": {"Ni–Sn": 2.58, "Pt–Sn": 2.63, "Sr–Sn": 3.41}, "neighbours": {"Sr": "8 Sn (4 at 3.41 and 4 at 3.49 Å), 6 Ni (2 at 3.42 and 4 at 3.47 Å) and 2 Pt at 3.42 Å [1 more Sn at 3.92 Å]", "Ni1": "4 Sn at 2.63 Å, 4 Pt at 3.19 Å and 4 Sr at 3.42 Å", "Ni2": "5 Sn (1 at 2.58 and 4 at 2.60 Å) and 4 Sr at 3.47 Å", "Pt": "4 Sn at 2.63 Å, 4 Ni at 3.19 Å and 4 Sr at 3.42 Å", "Sn1 and Sn2": "4 Ni at 2.60 Å, 4 Sn at 3.19 Å and 4 Sr at 3.49 Å [distorted cuboctahedron]", "Sn3": "3 Ni (1 at 2.58 and 2 at 2.63 Å), 2 Pt at 2.63 Å and 4 Sr at 3.41 Å [1 more Sr at 3.92 Å]"}, "lowest_mixture_of_other_formulas": [{"formula": "Ni3Sn2", "space_group": "Pnma", "share_of_atoms": 0.5, "formation_energy_eV_per_atom": -0.215, "structure_is_from": "the Materials Project"}, {"formula": "SrPtSn", "space_group": "Pnma", "share_of_atoms": 0.3, "formation_energy_eV_per_atom": -0.934, "structure_is_from": "the Materials Project"}, {"formula": "SrSn", "space_group": "Cmcm", "share_of_atoms": 0.2, "formation_energy_eV_per_atom": -0.795, "structure_is_from": "the Materials Project"}], "energy_above_that_mixture_meV_per_atom": 42}, "notes_on_the_results": {"notes": ["The formation energy is relative to fcc Sr (ferromagnetic in r²SCAN, unlike the real metal; the moments lower that metal by about 8 meV per Sr atom), ferromagnetic fcc Ni, fcc Pt and grey Sn.", "No lower state came from starting with parallel or opposed spins."]}, "run_times": {"relaxation_and_ground_state": ["The learned potential PET-OMat, first guess at the structure, which DFT may not use (10 atoms): 11 s on 4 vCPUs (AMD EPYC).", "r²SCAN single point, 8 runs: from 13 s (10 atoms, 144 k-points, light settings) to 73 s (20 atoms, 72 k-points, spin-polarised, light settings) on 4 vCPUs (AMD EPYC), summing to 4.8 min.", "r²SCAN single point (20 atoms, 72 k-points, spin-polarised, light settings): 37 s on 16 vCPUs (AMD EPYC).", "r²SCAN relaxation (10 atoms, 192 k-points, 6 steps): 13 s on 16 vCPUs (AMD EPYC).", "r²SCAN single point with band energies (10 atoms, 216 k-points, bands at 121 k-points): 21 s on 16 vCPUs (AMD EPYC).", "r²SCAN single point with density of states (10 atoms, 147 k-points, 1,176-point k-mesh for the density of states): 13 s on 16 vCPUs (AMD EPYC).", "r²SCAN+SOC single point with density of states (10 atoms, 147 k-points, 1,176-point k-mesh for the density of states): 53 s on 16 vCPUs (AMD EPYC).", "Together these used 56 vCPU-minutes."]}}